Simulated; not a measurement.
{"formula": "Sr3Co2NbO9", "space_group": "C2", "property": "Bader charges", "method": {"name": "r²SCAN+U (U = 2.3 eV on Co), with Bader's analysis of the density", "program": "our DFT code", "known_error": "In our tests on over 100 crystals, our DFT code's and VASP's mean charges of an element differed by 0.01 e in the median, and by about 0.3 e at most, in perchlorates, where our DFT code's match a calculation with all the electrons."}, "notes": ["Sites are numbered by element in the order of the structure's list, and are given only where an element's atoms differ by 0.05 e or more.", "A Bader charge is not an oxidation state: in a salt it's usually smaller, and in an alloy it also counts how the atoms share the space.", "Our own script averages the atoms' charges, and gives any maximum of the density on a bond between two like atoms of a non-metal or metalloid to those atoms.", "The remaining notes are on the crystal's structure and ground state.", "In our tests on oxides, the gap in r²SCAN with a U missed measured ones by 0.5 eV on average, and was about as often too wide as too narrow.", "r²SCAN+U can choose the wrong magnetic order, or give one to a crystal that really has none.", "With a U, an order of the d orbitals can distort a crystal far more than it really does."], "structure": {"cell": {"a": 9.607, "b": 5.559, "c": 6.803, "beta": 90.53}, "sites": [["Sr", "2a", 0, 0, 0], ["Sr", "4c", 0.1655, 0.5006, 0.3239], ["Co", "4c", 0.1667, 0.5024, 0.8389], ["Nb", "2b", 0, 0.0051, 0.5], ["O", "2a", 0, 0.4845, 0], ["O", "4c", 0.0824, 0.7708, 0.6727], ["O", "4c", 0.0851, 0.273, 0.6656], ["O", "4c", 0.1669, 0.0114, 0.3352], ["O", "4c", 0.25, 0.2051, 0.9941]], "relaxed_in": "r²SCAN+U (U = 2.3 eV on Co)", "starting_structure": "a calculated one from the Alexandria database"}, "values": {"mean_charges_e": {"Sr": 1.64, "Co": 1.75, "Nb": 2.81, "O": -1.25}, "charges_of_unlike_sites_e": {"O1": -1.17, "O2": -1.29, "O3": -1.28, "O4": -1.29, "O5": -1.17}, "mean_basin_volumes_Å3": {"Sr": 15.7, "Co": 7.2, "Nb": 8.6, "O": 12.4}}, "ground_state": {"method": "r²SCAN+U", "program": "our DFT code", "energy_above_hull_meV_per_atom": 36, "magnetic_order": "antiferromagnetic"}, "notes_on_the_results": {"notes": ["The remaining notes are on the crystal's structure and ground state.", "The crystal's relaxation began in space group P-3m1 with 15 atoms in the primitive cell, and didn't keep that symmetry."]}, "run_times": {"this_property": ["Our DFT code, r²SCAN+U single point with Bader charges (30 atoms, 120 k-points, spin-polarised): 90 s on 16 vCPUs (AMD EPYC)."]}}